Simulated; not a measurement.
{"film": "amorphous InGaZnO₄ of low density (4.75 g/cm³)", "defect": "one added H", "method": "Plane-wave PAW DFT in VASP 6.6.1, with the potentials In_d, Ga_d_GW, Zn, O and H, at 450 eV, in a periodic amorphous cell of about 72 metal atoms, made self-consistent at the one k-point (¼, ¼, ¼). Each run begins with a rough one in PBEsol, which in a charged cell gives a BRMIX warning, as it starts from neutral atoms. Every run is a single point at a structure that r²SCAN relaxed in our DFT code, in a cell that a learned potential had quenched. A defect's structure is a minimum from a search about one site. It needn't be the lowest there, nor its charge the stable one. The cell has one defect for about 100 O, and a uniform background cancels any charge. Its O are matched to the perfect film's by the least movement, which also names any vacant site, and a distance from the defect is from the nearest of that site and its H. The O K edge is the absorption of X-rays by one O's 1s electron, in the dipole approximation, as the mean of three polarisations. The cell is made self-consistent, without spin, with a whole 1s electron or half of one taken from that O and from the cell, in the meta-GGA r²SCAN or LAK. With that density held, the empty levels are found at four special k-points. A line's energy is its level, plus the cost in total energy of the whole hole in the same functional, plus one constant for each method, which puts crystalline ZnO's highest peak at 537.6 eV, the median of seven published spectra, which span 1.1 eV. Lines are Gaussians, 1 eV wide at half height, and there are no vibrations or excitations of a second electron. Everything is for 528 to 548 eV. The edge is where the cross-section first reaches 0.25 Mb, the mean energy is weighted by it, and a peak is a maximum that stands out by 3% of the highest. An initial-state shift is the depth of r²SCAN's 1s level with no hole, less the mean in the perfect cell. For that, the levels of the half of the atoms that lie furthest from the defect are aligned with the perfect cell's. The O is the hydroxyl's, or at a vacancy the one within 4 Å whose level the vacancy changes most, up or down. It's compared with the O at the same site of the perfect film. A film's spectrum would be the mean over all its O. The initial-state shifts aren't corrected for the charged defect's periodic images or background. In, Ga and Zn count as bonded to O within 2.65, 2.35 and 2.5 Å, and to H within 2.45, 2.2 and 2.25, and H to O within 1.3.", "film's_making": "The film is modelled by 8 cubic, periodic and stoichiometric cells of 168 atoms, with no surface and no hydrogen of their own. A learned potential cooled each from a melt, at 10 K/ps from 1,900 to 700 K, in a swollen box that it then released, which left it less dense, with wider voids. r²SCAN relaxed the cells to zero pressure, though a cube keeps a shear stress of about 1 GPa, and aged them: it put a vacancy (neutral, and +2) or a proton at each O, or a hydride beside each metal atom, relaxed, undid that and relaxed again, and kept any form that was over 0.04 eV lower with no O–O or metal–metal bond. A wider search can still find lower ones. A sputtered or ALD film isn't made so, and its structure may differ.", "known_errors": "At three sites in r²SCAN with a whole hole, a 3×3×3 mesh in place of the four k-points changed the cross-section by 1% on average, and moved the edge and peaks by at most 0.1 eV, though a faint peak can come or go. No larger cell was tried, and no second code has repeated a spectrum.", "lab_check": "Six measured peaks of crystalline β-Ga₂O₃, In₂O₃ and Mg(OH)₂ were compared with our nearest ones. On the scale that we had fixed beforehand, from the highest peaks of ZnO and MgO, r²SCAN's with a whole hole were 1.0 eV off on average, or 30% of the peaks' spacing, which misses our bar of 15%. That matched different peaks of MgO, so after seeing the spectra we set the scale here on ZnO alone. On it the miss is 0.5 eV (15%) with a whole hole in either functional, which is no fresh test. Half a hole does as well on the oxides, but gives no separate first peak in the hydroxide. The heights weren't checked, and we found no measured spectrum of a film like these or of a defect.", "series": "O K edges: added H atoms in amorphous InGaZnO₄ of low density (4.75 g/cm³)", "cell": {"name": "cell 7, site 130", "atoms_with_no_defect": "In24 Ga24 Zn24 O96", "side_Å": 13.74, "film's_density_g/cm³": 4.75}, "charge": "+1", "hydrogen_is": "a hydroxyl", "atoms_within_4_Å_of_the_defect_or_described_below,_by_their_numbers_in_this_cell,_xyz_in_Å": "H 168: 0.00 0.00 0.00; O 120: 0.08 -0.14 0.95; O 140: -1.05 -0.71 -2.01; Ga 37: 0.07 -1.89 1.44; Zn 61: -0.08 1.41 2.17; O 130: -2.12 1.73 -0.04; O 129: 0.46 2.77 0.91; O 90: -0.55 -2.94 0.06; Ga 38: -1.41 -2.42 -1.45; In 20: -2.06 1.24 -2.10; Ga 39: -2.91 0.98 1.40; O 72: 1.71 -2.71 1.44; O 119: -1.89 0.96 2.95; O 160: -1.01 -2.45 2.76; O 85: -3.49 -0.73 1.41; In 18: -1.18 3.65 -0.09; O 100: 1.17 1.17 3.61", "about_this_form": ["The film doesn't go back once this defect is undone, so its changes include a lasting rearrangement."], "O": "atom 120", "is": "a hydroxyl's O", "neighbours_(and_how_many_O_each_metal_has)": "Ga at 1.81 Å (4 O), Zn at 1.98 Å (4 O); H at 0.966 Å", "from_the_defect_Å": 0.97, "in_the_perfect_film": "Ga at 1.77 Å (4 O), Zn at 1.94 Å (4 O), Zn at 1.96 Å (3 O)", "moved_from_there_Å": 0.75, "initial-state_shift_in_r²SCAN_eV": 0.6, "of_which_the_change_from_the_perfect_film_eV": 1.44, "absorption_in_the_perfect_film": {"cross-section_in_Mb_at_every_0.5_eV_from_528_eV": {"r²SCAN, whole hole": "0.00 0.00 0.00 0.00 0.01 0.04 0.09 0.18 0.30 0.42 0.58 0.78 0.86 0.81 0.75 0.69 0.75 0.92 0.98 0.86 0.75 0.75 0.79 0.73 0.63 0.60 0.57 0.44 0.33 0.30 0.29 0.29 0.28 0.27 0.29 0.34 0.35 0.34 0.34 0.34 0.38", "r²SCAN, half a hole": "0.00 0.00 0.00 0.01 0.02 0.05 0.10 0.16 0.23 0.33 0.46 0.66 0.82 0.84 0.74 0.65 0.73 0.90 1.03 1.00 0.94 1.00 1.03 0.97 0.92 0.90 0.79 0.61 0.48 0.42 0.40 0.37 0.33 0.33 0.37 0.39 0.39 0.38 0.36 0.39 0.43", "LAK, whole hole": "0.00 0.00 0.00 0.00 0.02 0.05 0.13 0.23 0.34 0.48 0.64 0.77 0.77 0.75 0.72 0.70 0.80 0.92 0.91 0.80 0.73 0.73 0.71 0.62 0.57 0.59 0.55 0.40 0.32 0.31 0.30 0.29 0.27 0.28 0.31 0.34 0.33 0.32 0.33 0.35 0.40"}, "peaks_in_eV_(and_Mb)": {"r²SCAN, whole hole": "533.9 (0.86), 536.9 (0.99), 539.0 (0.79)", "r²SCAN, half a hole": "534.3 (0.85), 537.1 (1.04), 538.8 (1.03)", "LAK, whole hole": "533.7 (0.78), 536.7 (0.94)"}, "edge_eV": {"r²SCAN, whole hole": 531.79, "r²SCAN, half a hole": 532.13, "LAK, whole hole": 531.6}, "mean_energy_eV": {"r²SCAN, whole hole": 538.49, "r²SCAN, half a hole": 538.94, "LAK, whole hole": 538.41}}, "absorption_with_the_defect": {"cross-section_in_Mb_at_every_0.5_eV_from_528_eV": {"r²SCAN, whole hole": "0.00 0.00 0.00 0.00 0.00 0.00 0.00 0.00 0.00 0.01 0.05 0.13 0.25 0.40 0.60 0.89 1.28 1.50 1.38 1.26 1.23 1.17 1.05 0.87 0.65 0.52 0.53 0.57 0.56 0.53 0.47 0.39 0.35 0.34 0.32 0.31 0.32 0.34 0.37 0.38 0.36", "r²SCAN, half a hole": "0.00 0.00 0.00 0.00 0.00 0.00 0.00 0.00 0.01 0.02 0.04 0.07 0.13 0.21 0.29 0.37 0.55 0.78 0.91 1.07 1.28 1.46 1.59 1.42 1.08 0.91 0.86 0.84 0.87 0.84 0.67 0.52 0.48 0.42 0.38 0.37 0.38 0.41 0.45 0.43 0.40", "LAK, whole hole": "0.00 0.00 0.00 0.00 0.00 0.00 0.00 0.00 0.00 0.02 0.07 0.17 0.31 0.47 0.74 1.05 1.24 1.25 1.22 1.25 1.26 1.16 0.99 0.80 0.60 0.50 0.51 0.55 0.54 0.51 0.45 0.38 0.35 0.34 0.31 0.31 0.32 0.35 0.37 0.37 0.34"}, "peaks_in_eV_(and_Mb)": {"r²SCAN, whole hole": "536.5 (1.50), 541.7 (0.57)", "r²SCAN, half a hole": "539.0 (1.59), 547.1 (0.45)", "LAK, whole hole": "536.2 (1.27), 537.8 (1.27), 541.6 (0.55)"}, "edge_eV": {"r²SCAN, whole hole": 533.99, "r²SCAN, half a hole": 534.74, "LAK, whole hole": 533.8}, "mean_energy_eV": {"r²SCAN, whole hole": 539.42, "r²SCAN, half a hole": 540.38, "LAK, whole hole": 539.34}}, "change_from_the_perfect_film_eV": {"edge": {"r²SCAN, whole hole": 2.19, "r²SCAN, half a hole": 2.61, "LAK, whole hole": 2.2}, "mean energy": {"r²SCAN, whole hole": 0.93, "r²SCAN, half a hole": 1.44, "LAK, whole hole": 0.93}}, "run_times": ["r²SCAN ground state, with core levels and field gradients, in VASP, 2 runs (168 to 169 atoms): 893 to 931 s each on 16 vCPUs (AMD EPYC, Intel Xeon).", "r²SCAN single point with a core hole, and its absorption at that density, in VASP, 2 runs (168 to 169 atoms): 2,715 to 2,866 s each on 16 vCPUs (AMD EPYC, Intel Xeon).", "r²SCAN single point with half a core hole, and its absorption at that density, in VASP, 2 runs (168 to 169 atoms): 2,192 to 2,741 s each on 16 vCPUs (AMD EPYC, Intel Xeon).", "LAK single point with a core hole, and its absorption at that density, in VASP, 2 runs (168 to 169 atoms): 2,346 to 3,152 s each on 16 vCPUs (Intel Xeon).", "LAK ground state, with core levels and field gradients, in VASP, 2 runs (168 to 169 atoms): 1,027 to 1,372 s each on 16 vCPUs (AMD EPYC)."]}